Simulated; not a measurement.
{"formula": "Ni3TeO6", "space_group": "R3", "property": "sound speeds, the Debye temperature, and rough estimates of the thermal conductivity", "method": {"name": "Christoffel's equation for sound, starting from the crystal as relaxed in PBE+D3", "program": "dft", "run_in": "PBE+D3", "by_quantity": ["Debye temperature, longitudinal speed of sound, transverse speed of sound: PBE+D3, from the elastic constants"], "in_general": "The elastic constants, from strained cells in the ground state's own method, give the speeds and the Debye temperature. Cahill's model gives the conductivity of a glass, and Slack's formula a rough one for the crystal, with no scattering calculated and the anharmonicity guessed from Poisson's ratio. In our test on 51 measured crystals, with r²SCAN's elastic constants, Slack's was typically off by a factor of 2.6, either way. The ground state's own program gives the stresses. Our own scripts fit the elastic constants to them, and apply the published formulas."}, "caution": "Some of these results are doubtful; see the notes after them.", "structure": {"cell": {"a": 5.118, "c": 13.838}, "sites": [["Ni", "3a", 0, 0, 0], ["Ni", "3a", 0, 0, 0.2022], ["Ni", "3a", 0, 0, 0.4954], ["Te", "3a", 0, 0, 0.695], ["O", "9b", 0.0281, 0.6763, 0.763], ["O", "9b", 0.0317, 0.367, 0.2662]], "relaxed_in": "PBE+D3", "starting_structure": "a measured one from the Crystallography Open Database"}, "values": {"longitudinal_sound_speed_of_a_polycrystal_in_km/s": 6.58, "shear_sound_speed_of_a_polycrystal_in_km/s": 3.39, "Debye_mean_of_the_sound_speeds_in_km/s": 3.8, "highest_sound_speed_in_any_direction_in_km/s": 6.75, "lowest_sound_speed_in_any_direction_in_km/s": 3.3, "acoustic_impedance_of_a_polycrystal_in_MRayl": 41.8, "Debye_temperature_from_the_elastic_constants_in_K": 517, "least_lattice_thermal_conductivity_at_300_K_by_Cahill's_model_in_W/(m_K)": 1.27, "lattice_thermal_conductivity_at_300_K_by_Slack's_formula_in_W/(m_K)": 7.4}, "notes_on_the_results": {"notes": ["Sound, from the elastic constants by the DFT code's PBE+D3: in a polycrystal 6.58 km/s lengthwise and 3.39 in shear, from a bulk modulus of 178 GPa, a shear modulus of 73.1 GPa and a density of 6.34 g/cm³. Its acoustic impedance is 41.8 MRayl.", "The three waves' speeds in km/s are 6.74, 3.46 and 3.39 along a; 6.22, 3.43 and 3.43 along c. Over all directions they range from 3.30 to 6.75.", "Debye temperature: 517 K, from a mean speed of 3.80 km/s, which is over the single crystal's directions and weights the slowest waves most.", "Cahill's model gives 1.27 W/(m K) at 300 K for the conductivity that its lattice would have as a glass, which is roughly the least that it could have.", "Slack's formula gives 7.4 W/(m K) at 300 K, for 10 atoms in the primitive cell and a Grüneisen parameter of 1.90, which is only guessed from Poisson's ratio, 0.32. No scattering of phonons was calculated."], "on_the_method": {"caveats": ["D3's coefficients change steeply with this crystal's size, which may have given it a false cell, energy, modulus or magnetic order."]}}, "run_times": {"this_calculation": ["PBE+D3 relaxation in a fixed cell for the elastic constants, 5 runs (10 atoms, 13×13×13 k-mesh, spin-polarised): from 62 s (2 steps) to 10 min (6 steps) on 16 vCPUs (AMD EPYC), summing to 28 min."]}}